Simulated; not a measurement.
{"formula": "Cu4AuZn3", "space_group": "Pmma", "property": "electric field gradients and quadrupole couplings", "method": {"name": "r²SCAN", "program": "dft", "known_error": "In our tests on 74 crystals, 83 quadrupole couplings of various elements lay typically 10% from the measured ones, and within 25% four times in five, though small ones can be far off."}, "notes": ["Spin–orbit coupling is left out, which can move the gradients at and beside Au. In our tests it moved some heavy elements' by next to nothing, and Bi's in Bi₂Se₃ by over half."], "caution": "Some of these results are doubtful; see the notes after them.", "structure": {"cell": {"a": 8.559, "b": 5.499, "c": 4.43}, "sites": [["Cu", "4g", 0, 0.2627, 0], ["Cu", "4k", 0.25, 0.2624, 0.3577], ["Au", "2c", 0, 0, 0.5], ["Zn", "2d", 0, 0.5, 0.5], ["Zn", "2e", 0.25, 0, 0.8799], ["Zn", "2f", 0.25, 0.5, 0.8668]], "relaxed_in": "r²SCAN", "starting_structure": "a calculated one from the Alexandria database"}, "values": {"sites": null}, "ground_state": {"method": "r²SCAN", "program": "dft", "energy_above_hull_meV_per_atom": 19, "magnetic_order": "none"}, "notes_on_the_results": {"notes": ["The gradients are for atoms at rest. Vzz is the tensor's principal value of largest size, in 10²¹ V/m², and η its asymmetry. C_Q is the size of eQVzz/h, for ¹⁹⁷Au, which has spin 3/2 and Q = +547 mb (Stone, IAEA, INDC(NDS)-0833, 2021). A site's number counts its element's sites in the structure's order. None is given as a value, since a gradient at Au didn't settle.", "The gradient at Au didn't settle, since its Vzz of about +3.01 changes by 1.03 on a coarser mesh of k-points.", "Vzz at other sites: Cu1 +2.04, Cu2 +1.86, Zn1 −0.41 (with η = 0.90, so of unsure sign), Zn2 −0.59, Zn3 +1.21. Vzz at Zn1 and Zn2 is unsure, since it changes much with the k-points.", "At another element's site that isn't called unsure, a coarser mesh of k-points may change the gradient by up to a quarter, or by 0.04 × 10²¹ V/m² where it is small."]}, "run_times": {"this_property": ["r²SCAN single point with electric field gradients, 2 runs (16 atoms, 800 eV cutoff): 57 s (450 k-points) and 2.7 min (840 k-points) on 16 vCPUs (AMD EPYC)."]}}